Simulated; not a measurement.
{"material": "amorphous Si₄₈C₂₂N₂₁B₉ at 2.613 g/cm³", "family": "covalent amorphous films", "design": {"base": "Si", "second": "N", "second_percent": 21, "third": "B", "third_percent": 9, "fourth": "C", "fourth_percent": 22, "packing": 97}, "nominal_atomic_percent": {"B": 9.0, "C": 22.0, "N": 21.0, "Si": 48.0}, "method": "One cell of this glass, which learned potentials quenched from the melt and DFT then relaxed. One cell's values scatter about the glass's. Springs hindered gas molecules from forming while it was hot, and where there is Si they also hinder any O from bonding to C or H. The density is an input. So fast a quench leaves far more dangling bonds than a real film has, and the composition may really crystallise or unmix. VASP then calculated the cells in r²SCAN+rVV10 at one k-point, without spin. A cell counts as relaxed if no force is over 0.15 eV/Å. A learned potential proposes how the ions follow a strain or a field, and directions in which it slides are pinned. That can leave one cell's modulus a fifth too high. The moduli are Voigt's averages, an upper bound. Neighbours are counted within 0.4 Å of the sum of their covalent radii but not across four-membered rings, and their means are over the atoms other than hydrogen. The mean bond length averages each kind of bond's median, and leaves out bonds to hydrogen. The formation energy is from the elements' crystals and molecules, whose runs had their own cutoff and k-meshes, with no correction. The electrons' responses are plain r²SCAN's. The spectrum is of independent electrons on a finer mesh, with the empty bands raised by HSE06's shift. The index is at 633 nm, from ε∞ in a finite field, with that spectrum's dispersion. A defect's absorption can pull a cell's index below √ε∞.", "check_against_measurements": {"summary": "Against measurements on deposited films, at their measured densities, this method's mean error, and its root-mean-square error in a change, were: Young's modulus 15% high and 31% (9 cases, and 4 with no value); index 31% high and 76% (10 cases, and 7 with no value); dielectric constant κ 4% low and 23% (13 cases, and 1 with no value). Over amorphous materials of all sorts, they were 1% high and 2% for 50 bond lengths, and 1% high and 13% for 53 coordination numbers. The index did no better than predicting no change. No formation energy or thermal conductivity was compared.", "properties": {"Young's modulus": {"bar": "missed, with an error in a change of 31%, against a bar of 22% and 143% for predicting no change", "least_change_taken_as_resolved": "37%"}, "dielectric constant κ": {"bar": "missed, with an error in a change of 23%, against a bar of 15% and 40% for predicting no change", "least_change_taken_as_resolved": "27%"}, "mean bond length": {"bar": "missed, with an error in a change of 2.7% among films, against a bar of 2% and 22% for predicting no change", "least_change_taken_as_resolved": "4%"}, "mean coordination number": {"bar": "missed, with an error in a change of 13% (15% among films), against a bar of 10% and 69% for predicting no change", "least_change_taken_as_resolved": "17%"}}, "failed": {"refractive index": "an error in a change of 76%, against a bar of 3.5% and 18% for predicting no change"}}, "atoms_in_the_cell": {"B": 9, "C": 22, "N": 21, "Si": 48}, "density_g_per_cm3": 2.613, "youngs_modulus_gpa": 211.982, "mean_coordination": 3.62, "mean_bond_length_angstrom": 1.904, "formation_energy_ev_per_atom": -0.264, "pressure_gpa": -7.163, "bulk_modulus_gpa": 118.03, "shear_modulus_gpa": 88.277, "hse06_gap_between_levels_at_gamma_ev": 0.874, "failures": ["It gave no response to a field. Its ε∞ was very uneven or far too large, as a level in the gap can make it, and is left out."], "structure_from_the_learned_potential": {"cubic_cell_side_angstrom": 10.839, "positions_angstrom": {"B": [[10.762, 1.388, 3.858], [10.335, 2.604, 1.639], [6.34, 2.628, 3.338], [9.19, 1.486, 10.563], [9.64, 0.362, 6.024], [9.411, 6.854, 1.373], [7.904, 9.102, 5.739], [4.107, 3.491, 2.684], [1.391, 10.183, 7.456]], "C": [[1.34, 7.819, 9.282], [1.258, 5.484, 2.911], [4.163, 4.506, 3.871], [0.731, 3.134, 0.588], [2.324, 9.918, 4.377], [6.819, 8.662, 9.275], [3.953, 8.839, 0.027], [10.632, 6.488, 6.81], [2.554, 5.796, 0.154], [10.777, 7.993, 4.171], [7.994, 7.576, 5.169], [2.613, 6.828, 5.389], [1.305, 8.427, 1.558], [3.076, 1.317, 10.002], [9.481, 7.575, 0.059], [2.669, 0.587, 1.818], [2.633, 5.498, 7.803], [0.106, 1.25, 5.478], [10.639, 2.709, 3.149], [5.768, 6.491, 7.107], [9.472, 3.68, 7.036], [1.316, 2.784, 8.111]], "N": [[3.21, 3.558, 1.484], [6.953, 9.339, 0.878], [9.149, 1.892, 1.128], [8.995, 10.072, 5.312], [9.539, 5.173, 4.486], [0.106, 5.071, 9.276], [8.858, 0.122, 10.048], [8.323, 6.139, 8.542], [0.651, 10.697, 8.639], [2.433, 0.301, 7.095], [9.127, 0.706, 7.37], [10.826, 10.833, 3.175], [9.633, 2.42, 9.538], [3.72, 7.099, 2.599], [6.676, 9.452, 6.49], [9.543, 8.789, 8.324], [1.062, 4.14, 5.504], [1.037, 9.016, 6.72], [3.034, 1.8, 4.674], [4.107, 8.235, 7.899], [4.958, 2.313, 2.794]], "Si": [[0.284, 2.896, 6.491], [9.768, 5.32, 7.977], [1.538, 8.43, 5.15], [0.153, 8.017, 7.775], [2.973, 5.961, 3.736], [9.704, 6.807, 5.15], [3.015, 3.65, 7.68], [2.29, 2.062, 0.742], [7.588, 1.502, 2.028], [6.487, 3.039, 7.982], [1.43, 5.653, 6.323], [6.205, 4.693, 3.704], [5.837, 8.251, 0.015], [4.934, 7.93, 3.545], [0.241, 3.373, 9.624], [1.961, 0.645, 5.44], [4.068, 4.587, 0.101], [5.911, 8.342, 7.662], [6.677, 5.447, 8.515], [7.261, 10.279, 10.248], [0.166, 4.296, 3.964], [4.459, 2.671, 9.458], [6.269, 2.347, 5.624], [4.242, 9.942, 4.29], [5.745, 10.811, 5.867], [7.616, 9.868, 2.429], [0.323, 8.215, 10.819], [1.644, 5.963, 9.36], [6.047, 5.869, 0.073], [9.739, 9.606, 3.744], [3.829, 1.086, 3.246], [6.885, 6.1, 5.658], [3.917, 3.166, 5.382], [8.408, 4.277, 5.583], [1.889, 1.12, 8.556], [0.245, 7.112, 2.549], [9.747, 10.503, 8.62], [8.507, 7.736, 9.308], [3.853, 10.815, 0.387], [3.842, 6.718, 6.981], [1.513, 10.165, 2.64], [5.919, 1.162, 0.223], [7.203, 7.788, 3.424], [8.742, 2.292, 8.032], [2.946, 7.561, 1.101], [1.697, 4.604, 1.34], [3.067, 8.667, 9.201], [7.583, 5.944, 1.95]]}}, "structure_relaxed_by_dft": {"cubic_cell_side_angstrom": 10.839, "positions_angstrom": {"B": [[10.76, 1.377, 3.872], [10.357, 2.599, 1.632], [6.32, 2.788, 3.054], [9.221, 1.477, 10.565], [9.677, 0.36, 6.051], [9.41, 6.814, 1.363], [7.941, 9.046, 5.814], [4.065, 3.529, 2.704], [1.37, 10.186, 7.414]], "C": [[1.32, 7.814, 9.262], [1.228, 5.486, 2.922], [4.133, 4.541, 3.875], [0.726, 3.137, 0.599], [2.379, 9.887, 4.349], [6.79, 8.651, 9.393], [3.877, 8.874, 0.018], [10.618, 6.477, 6.813], [2.517, 5.797, 0.136], [10.761, 7.965, 4.18], [7.989, 7.533, 5.211], [2.602, 6.836, 5.391], [1.263, 8.438, 1.555], [3.065, 1.319, 10.001], [9.461, 7.576, 0.066], [2.66, 0.59, 1.818], [2.621, 5.505, 7.796], [0.131, 1.236, 5.483], [10.632, 2.684, 3.146], [5.751, 6.505, 7.137], [9.468, 3.661, 7.059], [1.331, 2.792, 8.106]], "N": [[3.196, 3.564, 1.503], [7.041, 9.415, 0.998], [9.156, 1.92, 1.122], [9.028, 10.035, 5.369], [9.491, 5.113, 4.502], [0.098, 5.067, 9.263], [8.884, 0.121, 10.066], [8.306, 6.137, 8.549], [0.664, 10.688, 8.624], [2.454, 0.273, 7.085], [9.134, 0.71, 7.38], [10.818, 10.808, 3.184], [9.669, 2.403, 9.543], [3.647, 7.067, 2.551], [6.708, 9.452, 6.535], [9.527, 8.78, 8.336], [1.041, 4.146, 5.508], [1.002, 9.023, 6.689], [3.081, 1.805, 4.659], [4.075, 8.276, 7.887], [4.953, 2.36, 2.791]], "Si": [[0.29, 2.893, 6.507], [9.751, 5.314, 7.98], [1.547, 8.423, 5.133], [0.131, 8.017, 7.757], [2.943, 5.985, 3.732], [9.688, 6.763, 5.163], [3.029, 3.65, 7.694], [2.276, 2.063, 0.753], [7.622, 1.527, 1.986], [6.488, 3.04, 8.134], [1.424, 5.656, 6.324], [6.149, 4.772, 3.705], [5.781, 8.294, 0.38], [5.028, 8.124, 2.802], [0.258, 3.372, 9.62], [2.013, 0.632, 5.419], [4.056, 4.6, 0.118], [5.911, 8.365, 7.741], [6.66, 5.459, 8.564], [7.281, 10.258, 10.314], [0.145, 4.281, 3.966], [4.434, 2.716, 9.457], [6.316, 2.473, 5.805], [4.322, 9.887, 4.128], [6.1, 10.721, 5.446], [7.54, 9.953, 2.608], [0.3, 8.195, 10.823], [1.627, 5.947, 9.341], [6.013, 5.917, 0.091], [9.748, 9.585, 3.808], [3.861, 1.062, 3.224], [6.89, 6.043, 5.708], [3.956, 3.189, 5.355], [8.379, 4.203, 5.629], [1.906, 1.122, 8.542], [0.224, 7.106, 2.555], [9.749, 10.495, 8.627], [8.468, 7.741, 9.337], [3.827, 10.825, 0.377], [3.826, 6.729, 6.966], [1.512, 10.156, 2.632], [5.917, 1.172, 0.216], [7.207, 7.695, 3.462], [8.743, 2.285, 8.067], [2.864, 7.54, 1.08], [1.68, 4.61, 1.35], [3.083, 8.518, 9.24], [7.622, 5.904, 1.907]]}}, "run_times": ["melt and quenches on learned NEPs in LAMMPS, and an anneal on PET-MAD-S 1.6, 6 runs (100 atoms): 4,963 to 5,049 s each on 4 vCPUs (AMD EPYC).", "r²SCAN+rVV10 relaxation in VASP, 6 runs (100 atoms): 303 to 1,634 s each on 16 vCPUs (AMD EPYC, Intel Xeon).", "r²SCAN response to a field in VASP, 4 runs (100 atoms): 1,109 to 2,362 s each on 16 vCPUs (AMD EPYC, Intel Xeon).", "r²SCAN+rVV10 force constants in VASP, 4 runs (100 atoms): 487 to 1,419 s each on 16 vCPUs (AMD EPYC, Intel Xeon).", "r²SCAN+rVV10 elastic constants in VASP, 6 runs (100 atoms): 440 to 1,117 s each on 16 vCPUs (AMD EPYC, Intel Xeon).", "HSE06 levels in VASP, 4 runs (100 atoms): 77 to 151 s each on 16 vCPUs (AMD EPYC, Intel Xeon).", "r²SCAN optical spectrum in VASP, 4 runs (100 atoms): 370 to 678 s each on 16 vCPUs (AMD EPYC, Intel Xeon)."]}